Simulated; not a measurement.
{"formula": "KCr(SO4)2", "space_group": "P-3", "property": "electronic permittivity and Born charges", "method": {"name": "HSE06 perturbation theory, with the ions held, on the structure from r²SCAN+U (U = 1 eV on Cr), in its magnetic order", "program": "dft", "known_error": "In our tests of HSE06 on 15 magnetic insulators, beside four in which it gave no value or didn't finish, the electronic permittivity was typically 6% from the measured one, and no crystal's mean error was much over 10%, except in two compounds of Eu, whose values were 20 and 51% too high."}, "notes": ["The indices and the reflectance, at normal incidence, hold well below the gap and above the vibrations, and the polarisability is by Clausius and Mossotti's relation. A single permittivity is a mean over directions, and the single index and the reflectance follow from the mean electronic permittivity. The principal indices are listed lowest first, and the birefringence is their spread.", "Tensors have x along a and y in the plane of a and b, and a Born tensor is that of the atom at its site's listed position, with a row for each direction of the field. An element's sites are numbered in the structure's order.", "The structure's stability wasn't tested in HSE06.", "The remaining notes are on the crystal's structure and ground state.", "In our tests on oxides, the gap in r²SCAN with a U missed measured ones by 0.5 eV on average, and was about as often too wide as too narrow.", "r²SCAN+U can choose the wrong magnetic order, or give one to a crystal that really has none."], "caution": "The crystal's structure or ground state is in some doubt; see the notes after the results.", "values": {"electronic_permittivity": 2.67, "refractive_index": 1.63, "principal_refractive_indices": [1.599, 1.65, 1.65], "birefringence": 0.051, "reflectance_below_the_gap": 0.058, "electronic_polarisability_Å3_per_formula_unit": 13.5, "electronic_permittivity_tensor": [[2.72, 0, 0], [0, 2.72, 0], [0, 0, 2.56]], "born_charges_e": [{"site": "K", "mean": 1.25, "tensor": [[1.18, 0.01, 0], [-0.01, 1.18, 0], [0, 0, 1.4]]}, {"site": "Cr", "mean": 3.48, "tensor": [[3.81, 0.53, 0], [-0.53, 3.81, 0], [0, 0, 2.82]]}, {"site": "S", "mean": 4.1, "tensor": [[4.29, -0.77, 0], [0.77, 4.29, 0], [0, 0, 3.72]]}, {"site": "O1", "mean": -1.41, "tensor": [[-1.06, 0.09, 0], [-0.09, -1.06, 0], [0, 0, -2.11]]}, {"site": "O2", "mean": -1.69, "tensor": [[-1.02, -0.1, 0.04], [-0.37, -2.8, 0.96], [0.09, 0.75, -1.24]]}]}, "structure": {"cell": {"a": 4.769, "c": 8.029}, "sites": [["K", "1a", 0, 0, 0], ["Cr", "1b", 0, 0, 0.5], ["S", "2d", "1/3", "2/3", 0.2898], ["O", "2d", "1/3", "2/3", 0.1093], ["O", "6g", 0.0594, 0.3561, 0.352]], "relaxed_in": "r²SCAN+U (U = 1 eV on Cr)", "starting_structure": "a calculated one from the Open Quantum Materials Database"}, "ground_state": {"method": "r²SCAN+U", "program": "dft", "energy_above_hull_meV_per_atom": 0, "magnetic_order": "ferromagnetic", "kind_of_order_is_decided_in_this_method": false}, "notes_on_the_results": {"notes": ["The remaining notes are on the crystal's structure and ground state.", "The magnetic order is undecided, since the lowest states are too close to rank with confidence."]}, "run_times": {"this_property": ["HSE06 single point (12 atoms, 18 k-points, spin-polarised): 11 s on 16 vCPUs (AMD EPYC).", "HSE06 DFPT permittivity and Born charges with their ground state (12 atoms, 18 k-points, further k-points of its own for the field's response, spin-polarised): 98 s on 16 vCPUs (AMD EPYC).", "Together these used 29 vCPU-minutes."]}}